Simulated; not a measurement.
{"material": "amorphous SiO₂/largely crystalline HfO₂ with an oxide layer of 50% Ga and 50% Gd", "family": "dipole layers between amorphous silica and largely crystalline hafnia", "design": {"dopant": "Ga", "codopant": "Gd", "share": 50}, "added_cations_1e14_per_cm2": {"Ga": 3.63, "Gd": 3.63}, "method": "Learned potentials made this structure. NEP89 quenched the two films, and PET-MAD relaxed them, and then, with every mass set to 25 u, melted the middle of the stack at 5000 K, held it at 3200 K for 4.5 ps, cooled it to 1400 K in 9 ps and then to 100 K, and relaxed it. r²SCAN in VASP at 420 eV (PAW, Γ point, dipole correction) then relaxed it for up to 12 steps, towards 0.12 eV/Å. Atoms tagged 0 stayed where the potentials put them, and those tagged 2 moved as one body. A threshold shift is the vacuum step of a blank, which is the same stack with a layer of HfO₂, less this stack's. The learned potential is poor for open 4f shells, so it melted Y in place of Gd, and only the DFT relaxation tells the two apart. There Gd is trivalent, with its 4f electrons held in the core, so their levels are left out of the gap. Our DFT code has no PAW file of Eu, Gd or Yb with 4f in the core, so VASP calculated these cells. The undoped ones are our DFT code's.", "check_against_measurements": "This method missed its check: for six elements, differences between mean shifts were 0.32 V off, where 0.25 was allowed and predicting no change gives 0.44. That supports a large change's direction, and not its size. The other quantities are unchecked. No measured shift was compared for Ga. Measured with Gd alone, in other stacks: about −0.35 V from a cap of unknown dose, though +0.11 V without the gate's silicon overlayer (Caraveo-Frescas et al., Applied Physics Letters, 2012).", "limits": "There is no silicon channel, gate metal or fixed charge, and the layer was put at the interface by hand. The potentials have no explicit long-range electrostatics. PET-MAD's energies favour large dipoles more than r²SCAN's do, so it probably exaggerates differences between layers. The slab's free faces can set its gap. The melt's height is fixed by an assumed volume for each oxide, which the added thickness mostly repeats.", "note": "This is one small glass. Its step scatters from glass to glass by 0.6 to 1.2 V, depending on the layer, so only the mean of many is a prediction. A state's shares are of its weight inside VASP's PAW spheres, and another division would give other shares.", "zero_of_the_shifts": "The blank only adds HfO₂ to HfO₂, which should shift nothing, yet its vacuum step lies 0.26 ± 0.05 V from that of the stack with no layer, for an unknown cause. So the zero of these shifts is unsure by about that much, and those from the blank were mostly more negative than the measured ones. This layer's mean shift is negative from the blank and positive from the stack with no layer, so the calculation doesn't show which way it moves a threshold.", "threshold_shift_of_all_cells_V": {"mean": -0.247, "standard_error": 0.072, "cells": 127, "mean_from_the_stack_with_no_layer": 0.017}, "r2SCAN": {"vacuum_step_hafnia_less_silica_eV": -1.321, "slab_gap_eV": 4.409, "highest_filled_state_shares": {"Si": 0.0, "O": 0.92, "Hf": 0.05, "Ga": 0.01, "Gd": 0.02}, "lowest_empty_state_shares": {"Si": 0.03, "O": 0.31, "Hf": 0.34, "Ga": 0.19, "Gd": 0.13}, "threshold_shift_V": -0.654, "largest_force_left_eV_per_angstrom": 0.05, "dopants": {"Ga": {"effective_coordination_number": 4.07, "oxygen_bond_angstrom": 1.878, "share_of_its_oxygens_on_Si": 0.4, "share_of_its_oxygens_on_Hf": 0.47}, "Gd": {"effective_coordination_number": 5.36, "oxygen_bond_angstrom": 2.312, "share_of_its_oxygens_on_Si": 0.33, "share_of_its_oxygens_on_Hf": 0.67}}, "Si_O_Si_bridges": 43, "oxygens_on_one_Si": 10, "O_O_bonds": 0}, "structure_from_the_learned_potentials": {"cell_angstrom": [10.5, 10.5, 29.0], "elements": "Si Si O O O Si O Si Si O O Si O O Si O O O O O O Si O O Si Si Si Si O O O Si O O O O Si O Si O O O O O Si O O O Si O O Si O Si O O Si O O O Si O Si O O O O O Si O Si O O O O Hf O Hf O Hf O O Hf O Hf Hf O O Hf O O O Hf O Hf O Hf O O O Hf O Hf O Hf Hf O Hf O O O O O O O O O O O O Hf O O O O Hf Hf O O Hf O O O Hf Hf Hf O Hf O O Hf O O O O O O O Ga Gd O Ga O Ga O O O Gd O Gd Gd O Ga O", "tags": "01101100010001111011011010111101100111011111110010010011101000001100010021211111222212222112121221111122111221211121212122121212122221222111221111111111111111111111", "positions_angstrom": [[5.265, 9.789, 6.274], [7.516, 5.808, 9.335], [1.129, 4.775, 13.486], [4.364, 3.748, 6.679], [8.652, 5.393, 10.422], [1.826, 5.545, 12.268], [2.082, 4.79, 7.329], [4.171, 7.804, 8.287], [0.012, 1.104, 7.001], [3.079, 4.76, 11.646], [4.382, 6.175, 8.007], [0.307, 8.926, 6.009], [2.952, 1.602, 7.484], [9.049, 1.754, 12.908], [10.205, 8.728, 11.058], [8.449, 4.231, 13.102], [5.567, 5.173, 12.398], [5.263, 8.869, 7.651], [9.984, 3.366, 11.202], [7.655, 10.291, 13.863], [6.665, 4.502, 8.8], [3.619, 8.168, 12.871], [1.793, 2.922, 9.23], [0.81, 10.486, 6.113], [3.818, 9.768, 15.608], [8.231, 9.89, 6.246], [9.042, 0.025, 13.122], [6.124, 6.594, 11.855], [6.985, 5.587, 14.866], [3.145, 9.447, 12.003], [0.596, 0.721, 8.499], [8.106, 5.786, 13.757], [10.254, 9.791, 14.051], [3.448, 6.298, 5.638], [4.139, 8.991, 5.348], [7.552, 6.769, 12.602], [2.705, 9.411, 10.446], [7.41, 2.796, 10.787], [2.056, 1.378, 8.817], [2.495, 6.98, 12.778], [9.301, 8.162, 9.838], [9.384, 10.04, 11.607], [6.428, 6.666, 10.237], [4.068, 3.253, 13.573], [10.142, 4.758, 10.363], [1.984, 1.905, 19.857], [1.498, 8.148, 5.218], [10.365, 4.466, 8.806], [8.571, 3.009, 11.917], [6.758, 9.815, 5.588], [2.825, 8.132, 7.429], [6.106, 3.239, 9.778], [8.307, 6.558, 8.099], [2.994, 7.885, 5.821], [3.726, 8.305, 9.768], [2.859, 0.41, 9.83], [4.399, 4.04, 12.214], [8.932, 0.849, 6.638], [10.391, 7.712, 12.279], [9.318, 9.075, 5.32], [3.603, 5.219, 6.899], [0.397, 2.699, 6.89], [4.455, 2.186, 7.286], [5.073, 0.924, 6.448], [4.952, 3.254, 10.907], [0.82, 5.652, 10.976], [5.297, 2.321, 8.684], [10.45, 8.149, 7.428], [1.056, 3.74, 7.999], [5.06, 7.709, 12.305], [9.045, 8.014, 8.257], [8.076, 9.159, 7.679], [2.031, 5.727, 23.722], [0.381, 2.126, 17.848], [9.027, 5.727, 23.719], [9.008, 8.688, 18.309], [5.516, 7.106, 19.764], [3.709, 6.09, 19.702], [1.242, 6.978, 15.399], [7.205, 0.755, 19.65], [9.02, 2.918, 23.778], [2.026, 0.476, 23.728], [0.278, 1.768, 23.356], [0.282, 0.515, 21.772], [8.886, 2.89, 17.555], [9.033, 9.606, 22.259], [9.032, 0.478, 23.73], [0.277, 3.241, 21.97], [3.779, 7.017, 23.354], [7.164, 9.784, 18.213], [3.682, 7.311, 17.846], [5.528, 8.167, 23.781], [7.376, 5.889, 19.659], [5.524, 0.476, 23.715], [2.065, 8.718, 18.364], [7.286, 0.509, 21.772], [2.03, 4.354, 22.251], [9.107, 4.684, 20.098], [5.306, 4.714, 16.64], [1.952, 9.882, 20.108], [5.45, 3.397, 18.329], [5.562, 9.849, 20.135], [9.024, 4.352, 22.252], [7.265, 5.763, 21.772], [0.24, 5.956, 19.627], [3.783, 0.835, 19.718], [9.014, 1.729, 15.927], [5.522, 4.356, 22.255], [2.031, 2.919, 23.779], [8.93, 7.18, 19.776], [2.029, 8.169, 23.78], [0.019, 7.324, 17.841], [3.813, 2.17, 18.112], [5.566, 1.914, 19.903], [7.283, 8.487, 21.969], [8.93, 1.879, 19.426], [5.524, 5.725, 23.733], [9.033, 9.908, 20.062], [3.767, 0.507, 21.767], [0.918, 5.032, 17.876], [5.529, 9.598, 22.251], [5.521, 2.917, 23.779], [1.916, 4.596, 20.141], [3.78, 8.483, 21.961], [8.965, 9.421, 16.434], [3.774, 1.767, 23.348], [2.051, 3.322, 18.317], [3.776, 3.231, 21.954], [5.589, 4.585, 20.026], [7.278, 7.016, 23.356], [0.282, 8.487, 21.959], [0.283, 5.764, 21.767], [7.271, 3.237, 21.96], [0.242, 0.825, 19.663], [0.282, 7.02, 23.35], [2.03, 9.605, 22.253], [3.783, 5.76, 21.77], [5.452, 8.61, 18.378], [9.558, 4.39, 16.222], [7.162, 7.138, 17.744], [7.274, 1.77, 23.35], [9.034, 8.167, 23.782], [1.292, 1.735, 14.659], [7.474, 4.493, 18.054], [4.053, 0.808, 15.173], [0.315, 9.898, 18.189], [2.528, 3.604, 16.153], [1.957, 7.195, 19.765], [6.881, 5.652, 16.624], [10.35, 3.304, 14.403], [3.725, 8.633, 14.408], [0.03, 5.999, 16.412], [3.782, 9.802, 18.447], [0.128, 7.8, 14.063], [9.356, 6.49, 14.542], [5.243, 9.333, 16.358], [3.628, 4.698, 18.318], [0.319, 0.238, 16.022], [2.345, 9.598, 16.377], [3.332, 5.599, 16.254], [7.228, 0.126, 15.954], [6.946, 1.952, 17.681], [3.052, 2.329, 14.825], [1.148, 9.03, 10.37]]}, "structure_after_r2SCAN": {"cell_angstrom": [10.5, 10.5, 29.0], "elements": "Si Si O O O Si O Si Si O O Si O O Si O O O O O O Si O O Si Si Si Si O O O Si O O O O Si O Si O O O O O Si O O O Si O O Si O Si O O Si O O O Si O Si O O O O O Si O Si O O O O Hf O Hf O Hf O O Hf O Hf Hf O O Hf O O O Hf O Hf O Hf O O O Hf O Hf O Hf Hf O Hf O O O O O O O O O O O O Hf O O O O Hf Hf O O Hf O O O Hf Hf Hf O Hf O O Hf O O O O O O O Ga Gd O Ga O Ga O O O Gd O Gd Gd O Ga O", "tags": "01101100010001111011011010111101100111011111110010010011101000001100010021211111222212222112121221111122111221211121212122121212122221222111221111111111111111111111", "positions_angstrom": [[5.265, 9.789, 6.274], [7.494, 5.826, 9.312], [1.175, 4.945, 13.435], [4.364, 3.748, 6.679], [8.627, 5.414, 10.404], [1.855, 5.621, 12.154], [2.082, 4.79, 7.329], [4.171, 7.804, 8.287], [0.012, 1.104, 7.001], [3.009, 4.712, 11.492], [4.382, 6.175, 8.007], [0.307, 8.926, 6.009], [2.952, 1.602, 7.484], [9.023, 1.822, 12.83], [10.215, 8.801, 10.983], [8.382, 4.309, 13.024], [5.431, 5.364, 12.307], [5.263, 8.869, 7.651], [10.022, 3.473, 11.238], [7.563, 10.371, 13.666], [6.665, 4.502, 8.8], [3.647, 8.248, 12.799], [1.791, 2.92, 9.228], [0.81, 10.486, 6.113], [3.702, 9.886, 15.473], [8.231, 9.89, 6.246], [8.971, 0.118, 12.975], [6.097, 6.734, 11.764], [6.914, 5.718, 14.726], [3.083, 9.509, 11.97], [0.596, 0.721, 8.499], [8.059, 5.87, 13.646], [10.159, 9.905, 13.935], [3.448, 6.298, 5.638], [4.139, 8.991, 5.348], [7.549, 6.85, 12.474], [2.698, 9.437, 10.404], [7.464, 2.789, 10.698], [2.056, 1.378, 8.817], [2.642, 6.985, 12.637], [9.293, 8.154, 9.829], [9.374, 10.117, 11.482], [6.401, 6.739, 10.146], [4.05, 3.396, 13.524], [10.14, 4.832, 10.341], [1.834, 2.15, 19.663], [1.498, 8.148, 5.218], [10.365, 4.466, 8.806], [8.57, 3.076, 11.857], [6.758, 9.815, 5.588], [2.825, 8.132, 7.429], [6.131, 3.235, 9.753], [8.307, 6.558, 8.099], [2.994, 7.885, 5.821], [3.715, 8.309, 9.763], [2.891, 0.431, 9.809], [4.367, 4.134, 12.136], [8.932, 0.849, 6.638], [10.465, 7.816, 12.214], [9.318, 9.075, 5.32], [3.603, 5.219, 6.899], [0.397, 2.699, 6.89], [4.455, 2.186, 7.286], [5.073, 0.924, 6.448], [5.035, 3.299, 10.927], [0.806, 5.77, 10.904], [5.297, 2.321, 8.684], [10.45, 8.149, 7.428], [1.056, 3.74, 7.999], [5.133, 7.925, 12.248], [9.045, 8.014, 8.257], [8.076, 9.159, 7.679], [1.86, 6.018, 23.515], [0.219, 2.355, 17.691], [8.856, 6.018, 23.512], [8.838, 8.924, 18.172], [5.331, 7.352, 19.618], [3.533, 6.32, 19.5], [1.139, 7.196, 15.303], [7.034, 1.011, 19.455], [8.849, 3.208, 23.571], [1.854, 0.767, 23.521], [0.107, 2.059, 23.149], [0.111, 0.806, 21.565], [8.699, 3.086, 17.389], [8.862, 9.897, 22.052], [8.86, 0.769, 23.523], [0.106, 3.532, 21.763], [3.608, 7.307, 23.147], [7.014, 10.001, 18.061], [3.517, 7.528, 17.705], [5.357, 8.457, 23.574], [7.204, 6.139, 19.469], [5.353, 0.767, 23.508], [1.939, 8.958, 18.224], [7.115, 0.8, 21.565], [1.858, 4.645, 22.044], [8.956, 4.946, 19.882], [5.112, 4.927, 16.44], [1.793, 10.154, 19.927], [5.279, 3.641, 18.149], [5.41, 10.127, 19.953], [8.853, 4.643, 22.045], [7.094, 6.054, 21.565], [0.081, 6.191, 19.427], [3.628, 1.093, 19.526], [8.871, 1.904, 15.79], [5.351, 4.647, 22.048], [1.86, 3.21, 23.572], [8.731, 7.442, 19.626], [1.858, 8.46, 23.573], [-0.256, 7.481, 17.669], [3.656, 2.387, 17.906], [5.397, 2.178, 19.709], [7.112, 8.778, 21.762], [8.765, 2.113, 19.241], [5.353, 6.015, 23.526], [8.875, 10.181, 19.888], [3.596, 0.798, 21.56], [0.9, 5.321, 17.661], [5.358, 9.889, 22.044], [5.35, 3.208, 23.572], [1.736, 4.855, 19.949], [3.609, 8.774, 21.754], [8.803, 9.578, 16.273], [3.603, 2.058, 23.141], [1.903, 3.54, 18.122], [3.605, 3.522, 21.746], [5.429, 4.845, 19.832], [7.107, 7.307, 23.149], [0.111, 8.778, 21.752], [0.112, 6.055, 21.56], [7.1, 3.528, 21.753], [0.088, 1.07, 19.475], [0.11, 7.311, 23.143], [1.859, 9.896, 22.046], [3.612, 6.051, 21.563], [5.306, 8.836, 18.247], [9.441, 4.554, 16.129], [6.952, 7.347, 17.598], [7.103, 2.061, 23.143], [8.863, 8.457, 23.575], [1.23, 1.835, 14.495], [7.291, 4.706, 17.886], [3.965, 0.902, 14.972], [0.163, 10.081, 18.044], [2.329, 3.752, 15.987], [1.77, 7.443, 19.58], [6.686, 5.861, 16.467], [10.351, 3.482, 14.319], [3.654, 8.666, 14.354], [-0.14, 6.198, 16.257], [3.635, 10.019, 18.311], [0.039, 7.981, 13.989], [9.318, 6.576, 14.421], [5.109, 9.491, 16.25], [3.489, 4.887, 18.16], [0.172, 0.414, 15.886], [2.231, 9.763, 16.234], [3.092, 5.826, 16.051], [7.067, 0.311, 15.747], [6.774, 2.176, 17.509], [2.974, 2.456, 14.708], [1.143, 9.078, 10.264]]}, "run_times": ["melt and quench of 2 cells with the learned potential PET-MAD, 64 runs (164 atoms): 2,057 to 6,006 s each on 4 vCPUs (AMD EPYC, Intel Xeon).", "r²SCAN relaxation in VASP, 128 runs (164 atoms): 803 to 10,857 s each on 16 vCPUs (AMD EPYC, Intel Xeon).", "HSE06 single point in VASP, 4 runs (164 atoms): 1,574 to 2,315 s each on 16 vCPUs (AMD EPYC, Intel Xeon)."]}